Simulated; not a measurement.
{"formula": "TbInO3", "space_group": "P6_3cm", "property": "the band gap in LAK, TASK, mTASK or HLE17, semilocal stand-ins for a hybrid", "method": {"name": "a meta-GGA made for gaps, starting from the crystal as relaxed in r²SCAN", "program": "VASP 6.6.1", "settings": {"functional": "mTASK"}, "run_in": "mTASK", "in_general": "Each meta-GGA is self-consistent on the ground state's structure and magnetic order, without spin–orbit coupling. Against measured gaps, our mean signed errors for s–p semiconductors and for insulators over 4.5 eV were: TASK +0.1 and −0.5 eV, mTASK +0.4 and +0.5, LAK −0.2 and −2.4, HLE17 −0.3 and −1.7, and r²SCAN −0.6 and −2.5. All were low for oxides with empty d shells, and TASK averaged −0.7 in oxides and fluorides. VASP gives the levels, and our own scripts find the band edges. Any check in GPAW calls Libxc through a wrapper of our own for LAK and HLE17, and makes some of its PAW files afresh.", "caveats": ["Our PAW files hold the 4f electrons of Tb in the core, as those of a trivalent ion, so its 4f moments and levels are left out unless a method treats that shell by name."]}, "structure": {"cell": {"a": 6.312, "c": 12.279}, "sites": [["Tb", "2a", 0, 0, 0], ["Tb", "4b", "1/3", "2/3", 0.0374], ["In", "6c", 0.3335, 0, 0.2712], ["O", "2a", 0, 0, 0.3027], ["O", "4b", "1/3", "2/3", 0.2429], ["O", "6c", 0.3053, 0, 0.1004], ["O", "6c", 0.3626, 0, 0.4402]], "relaxed_in": "r²SCAN", "starting_structure": "a measured one from the Crystallography Open Database"}, "values": {"band_gap_in_mTASK_in_eV": 3.76, "excess_of_the_least_direct_gap_over_the_band_gap_in_mTASK_in_eV": 0.26}, "notes_on_the_results": {"notes": ["Band gap in mTASK, by VASP, on the structure that r²SCAN gave: 3.76 eV, indirect, from a point near k = (0.38, 0, 0) to Γ. The least direct gap is 4.01 eV, at Γ. Here k is in the reciprocal axes of the conventional cell.", "Band gap in r²SCAN itself, by our DFT code in the ground state: 2.59 eV, indirect, from a point near k = (0.38, 0, 0) to Γ."]}, "run_times": {"this_calculation": ["VASP, mTASK ground state and band-edge search (30 atoms, 32 k-points): 32 min on 16 vCPUs (Intel Xeon)."]}}